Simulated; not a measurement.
{"formula": "Tl2SiF6", "space_group": "Fm-3m", "property": "large polarons", "method": {"name": "r²SCAN, by Fröhlich's model and Feynman's solution of it, from the band masses, the Born charges and the vibrations at Γ", "program": "dft", "known_error": "In our tests on six simple semiconductors and halides, the electrons' coupling lay within 20% of the value that follows from measurements in five (listed by Devreese, arXiv:cond-mat/0004497) and was half of it in CuCl (whose measured phonon we took from memory), and holes, edges of d or f bands and compounds of Pb, Bi or Po weren't tested."}, "notes": ["Spin–orbit coupling is left out. Where an edge is made of the levels of Tl, other than s levels, it can change that carrier's mass severalfold, and the other values change with the mass.", "Masses are in electron masses, at the polar phonons' energy from each band edge, and α is the Fröhlich coupling. The model leaves out short-range forces, which can trap a carrier whatever its α.", "The remaining notes are on the crystal's structure and ground state.", "Without spin–orbit coupling, the gap in r²SCAN of a halide of Tl or Pb is typically about 10% too narrow.", "With spin–orbit coupling a gap in r²SCAN is usually too narrow, so it needn't be nearer the real one than the gap without."], "structure": {"cell": {"a": 8.442}, "sites": [["Tl", "8c", 0.25, 0.25, 0.25], ["Si", "4a", 0, 0, 0], ["F", "24e", 0.2013, 0, 0]], "relaxed_in": "r²SCAN", "starting_structure": "a calculated one from the Materials Project"}, "values": {"electron_frohlich_coupling": 5.97, "electron_polaron_binding_meV": null, "electron_polaron_mass_m_e": null, "hole_frohlich_coupling": 9.89, "hole_polaron_binding_meV": null, "hole_polaron_mass_m_e": null, "mean_longitudinal_polar_phonon_meV": 25}, "ground_state": {"method": "r²SCAN", "program": "dft", "energy_above_hull_meV_per_atom": 0, "magnetic_order": "none"}, "notes_on_the_results": {"notes": ["ε∞ is 2.54 and ε₀ is 12.2, and 1/ε∞ − 1/ε₀, as a mean over directions, is 0.312. The longitudinal polar modes that screen most lie between 16 and 95 meV. One mean stands for them only roughly.", "Electrons, at X: the conductivity mass is 0.54, and α uses ⟨√m⟩² = 0.59. Summed over the polar modes, α is 5.97, and with a mean phonon of 25 meV the length √(ħ/2mω) is 16.1 Å. The polaron is bound by 166 meV, and its mass is 5.8. With the band's anisotropy, the coupling is taken to add to the polaron's mass as α = 6.62 would in a round band. The polaron's binding and mass count as no value, since so strongly coupled a carrier may well trap itself and hop, which a large polaron's model doesn't describe.", "Holes, at X: the conductivity mass is 1.2, and α uses ⟨√m⟩² = 1.6. Summed over the polar modes, α is 9.89, and with a mean phonon of 25 meV the length √(ħ/2mω) is 9.7 Å. The polaron is bound by 331 meV, and its mass is 590. With the band's anisotropy, the coupling is taken to add to the polaron's mass as α = 13.46 would in a round band. By direction and band, the masses run from about 0.51 to 3.8 or more, so one mass stands for them only roughly. The polaron's binding and mass count as no value, since so strongly coupled a carrier may well trap itself and hop, which a large polaron's model doesn't describe."]}, "run_times": {"this_property": ["r²SCAN DFPT Γ-point phonons, permittivity and Born charges with their ground state (9 atoms, 4×4×4 k-mesh, further k-points of its own for the field's response): 51 s on 4 vCPUs (Intel Xeon).", "r²SCAN single point with band energies, 2 runs (9 atoms, 4×4×4 k-mesh): 6 s (bands at 4 k-points) and 11 s (bands at 56 k-points) on 4 vCPUs (Intel Xeon).", "Together these used 4.5 vCPU-minutes."]}}